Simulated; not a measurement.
{"reaction": "ScCp2(SiH3) → ScCp2 + SiH3", "what": "Loss of SiH3 from bis(cyclopentadienyl)(silyl)scandium as a radical, in the gas", "ligands": {"Cp": "cyclopentadienyl", "SiH3": "silyl"}, "about": "Each species is calculated as one uncharged molecule in vacuum, in its lowest form found, whatever its form in a real solid, liquid or vapour. Molecules are chosen to fill series, and some have never been made.", "series": ["Loss of SiH3 from MCp2(SiH3) as a radical, in the gas", "Loss of X from ScCp2X as a radical, in the gas", "Loss of SiH3 from Sc(SiH3)Z2 as a radical, in the gas"], "method": {"program": "The DFT code, in Gaussian basis sets, with all electrons and scalar relativity (X2C).", "structures": "Shapes, conformers and spins were searched with the learned potential OrbMol-v2. The lowest few of each spin were then relaxed in PBE0-D3(BJ), which also gave the harmonic vibrations. That used x2c-TZVPPall on C and H, and the energies' basis on other atoms.", "energies": "Single points on those structures, each with a search for lower electronic states, in x2c-TZVPPall (quadruple zeta from K on) with added diffuse functions, and with no counterpoise correction. Open shells are unrestricted, and so is a singlet where that lowers it. Each species has the spin that is lowest in ωB97M-V, which is the main method. ωB97M(2) is a double hybrid. Its second-order term can fail badly for a partly filled d shell, above all in the first row.", "CCSD(T)": "On restricted Hartree–Fock orbitals, in x2c-TZVPPall, plus MP2's change on going to x2c-QZVPPall with added diffuse functions. Hf to Hg instead have cc-pwCVTZ-PP and cc-pwCVQZ-PP, with core potentials. The valence is correlated, with any shells just under it, and the rest is frozen. It isn't extrapolated to a complete basis.", "thermal_terms": "An ideal gas at 1 bar, of rigid rotors with PBE0-D3(BJ)'s unscaled harmonic vibrations. The entropy of modes under about 100 cm⁻¹ is damped by Grimme's formula. Only one conformer counts, so entropies and free energies of floppy molecules are rough. All the methods share these terms, and the spin–orbit shift.", "charges_and_bond_orders": "Intrinsic charges and spin populations come from the DFT code's own form of intrinsic atomic orbitals, and bond orders are Wiberg–Mayer indices in similar orbitals.", "spin_orbit_coupling": "Only degenerate radicals' first-order lowering is counted, from their PBE0 orbitals, or for a free atom from the DFT code's built-in PBE atom."}, "check_against_measurements": "This reaction counts as unchecked, as the check had too few cases like it. On 30 measured transition metals' bond enthalpies (nearly all to F, Cl or methyl, and none of them to Zr or Hf), ωB97M-V is off by a mean of 18 kJ/mol (4.8%), and passes the marks that were set beforehand.", "check_of_the_search": "Of 139 random reactions that were searched again, with 2.5 times the effort and other random starts, 0 of 263 species and 2 of 32 saddles came out over 4 kJ/mol lower. The largest fall in a barrier was 41 kJ/mol (13%). The reaction enthalpies moved by a mean of 0.1 kJ/mol (0.04%). That leaves out 1 whose repeat hadn't ended.", "products_less_reactants": {"enthalpy_at_298_K_kJ_per_mol": {"ωB97M-V": 241.6, "PBE0-D3(BJ)": 237.5, "r²SCAN-D4": 230.0, "ωB97M(2)": 252.3, "CCSD(T)": 254.2}, "agreement": "The 5 values agree on its sign. They span 24 kJ/mol, or 10% of ωB97M-V's.", "its_parts_kJ_per_mol": {"ωB97M-V electronic energy": 252.5, "spin–orbit shift": -0.6, "PBE0-D3(BJ) zero-point energy": -13.7, "heating to 298 K": 3.3}, "PBE0-D3(BJ)_entropy_at_298_K_J_per_mol_K": 154, "ωB97M-V_Gibbs_energy_at_1_bar_kJ_per_mol": {"298 K": 196, "500 K": 164, "700 K": 133}, "D3(BJ)_dispersion's_part_of_PBE0's_value_kJ_per_mol": 17.8}, "the_broken_bond_in_PBE0-D3(BJ)": {"ligand": "SiH3", "distances_Å": {"Sc–Si": 2.734}, "bond_order": 0.73, "relaxed_force_constant_N_per_m": 91, "ligand's_intrinsic_charge_e": -0.46, "ligand's_Bader_charge_e": -0.6, "electronic_energy_to_part_the_unrelaxed_fragments_kJ_per_mol": 273, "their_relaxation_afterwards_kJ_per_mol": {"the rest": -12, "the ligand": -13}}, "ceilings_on_the_rate": {"method": "A rough ceiling, as no path was searched: the equilibrium constant, times the rate at which the two products would rejoin if every collision of hard spheres 5 Å across did so, and at most kT/h. A barrier to rejoining, a change of spin or the need to line up makes the real rate lower, perhaps by powers of ten. It's the forward rate alone, in the high-pressure limit, so a small molecule at a reactor's pressure can be far slower, and a surface far faster. The rates aren't checked against measurements, and an error of 10 kJ/mol changes one 8-fold at 300 °C. The methods share their entropies, whose error can be tenfold too, and isn't in the spread.", "200 °C": {"log10_of_the_rate_per_s": {"ωB97M-V": -8.7, "PBE0-D3(BJ)": -8.3, "r²SCAN-D4": -7.4, "ωB97M(2)": -9.9, "CCSD(T)": -10.1}, "spread_across_methods_in_powers_of_ten": 2.7, "in_ωB97M-V": {"set_by": "the products' parting", "ΔH_kJ_per_mol": 240, "log10_of_the_prefactor_of_exp(−ΔH/RT)_per_s": 17.8}}, "300 °C": {"log10_of_the_rate_per_s": {"ωB97M-V": -4.1, "PBE0-D3(BJ)": -3.7, "r²SCAN-D4": -3.0, "ωB97M(2)": -5.1, "CCSD(T)": -5.2}, "spread_across_methods_in_powers_of_ten": 2.2, "in_ωB97M-V": {"set_by": "the products' parting", "ΔH_kJ_per_mol": 239, "log10_of_the_prefactor_of_exp(−ΔH/RT)_per_s": 17.7}}, "400 °C": {"log10_of_the_rate_per_s": {"ωB97M-V": -0.9, "PBE0-D3(BJ)": -0.6, "r²SCAN-D4": 0.0, "ωB97M(2)": -1.7, "CCSD(T)": -1.9}, "spread_across_methods_in_powers_of_ten": 1.9, "in_ωB97M-V": {"set_by": "the products' parting", "ΔH_kJ_per_mol": 238, "log10_of_the_prefactor_of_exp(−ΔH/RT)_per_s": 17.6}}}, "species": [{"species": "ScCp2(SiH3)", "name": "bis(cyclopentadienyl)(silyl)scandium", "formula": "C10H13ScSi", "spin": "singlet", "starts_relaxed": {"by the learned potential": 32, "by DFT, until clearly higher": 2}, "in_PBE0-D3(BJ)": {"bonds_to_the_centre": [{"ligand": "Cp", "count": 2, "binds": "by 5 of its 5 possible donor atoms", "distances_Å": {"Sc–C": [2.443, 2.446, 2.45, 2.456, 2.456]}, "sum_of_those_bonds'_orders": 1.07, "ligand's_intrinsic_charge_e": -0.38}, {"ligand": "SiH3", "count": 1, "distances_Å": {"Sc–Si": 2.734}, "bond_order": 0.73, "relaxed_force_constant_N_per_m": 91, "ligand's_intrinsic_charge_e": -0.46}], "angles_degrees": {"Cp–Sc–Cp": [141], "Cp–Sc–Si": [108, 111]}, "centre's_charge_e": {"intrinsic": 1.22, "Bader": 1.75}, "dipole_moment_D": 4.33, "highest_filled_level_eV": -5.9, "orbital_gap_eV": 4.16, "zero_point_energy_kJ_per_mol": 504.0, "entropy_at_298_K_J_per_mol_K": 485, "strongest_harmonic_infrared_bands_[cm⁻¹,km/mol]": [[812, 200], [821, 194], [861, 242], [2103, 278], [2117, 179]], "atoms_Å": "Sc 0.000 0.000 0.000; C 2.306 0.326 0.736; C 1.819 -0.807 1.422; C 1.576 -1.823 0.473; C 1.913 -1.317 -0.798; C 2.366 0.009 -0.637; H 2.592 1.266 1.183; H 1.662 -0.883 2.488; H 1.193 -2.811 0.676; H 1.822 -1.852 -1.732; H 2.703 0.667 -1.425; C -2.117 1.201 -0.288; C -1.714 1.403 1.049; C -0.521 2.153 1.042; C -0.183 2.419 -0.302; C -1.168 1.833 -1.121; H -3.000 0.674 -0.614; H -2.228 1.031 1.924; H 0.035 2.472 1.911; H 0.677 2.978 -0.640; H -1.192 1.854 -2.201; Si -1.718 -2.037 -0.613; H -2.815 -2.180 0.410; H -1.199 -3.439 -0.763; H -2.493 -1.814 -1.885"}}, {"species": "ScCp2", "name": "bis(cyclopentadienyl)scandium", "formula": "C10H10Sc", "spin": "doublet", "⟨S²⟩_in_ωB97M-V": 0.751, "starts_relaxed": {"by the learned potential": 32, "by DFT, until clearly higher": 2}, "in_PBE0-D3(BJ)": {"bonds_to_the_centre": [{"ligand": "Cp", "count": 2, "binds": "by 5 of its 5 possible donor atoms", "distances_Å": {"Sc–C": [2.399, 2.401, 2.453, 2.457, 2.49]}, "sum_of_those_bonds'_orders": 1.05, "ligand's_intrinsic_charge_e": -0.58}], "angles_degrees": {"Cp–Sc–Cp": [179]}, "centre's_charge_e": {"intrinsic": 1.16, "Bader": 1.52}, "centre's_intrinsic_spin_population": 0.86, "dipole_moment_D": 0.36, "highest_filled_level_eV": -3.63, "orbital_gap_eV": 2.68, "zero_point_energy_kJ_per_mol": 435.0, "entropy_at_298_K_J_per_mol_K": 422, "strongest_harmonic_infrared_bands_[cm⁻¹,km/mol]": [[394, 21], [748, 80], [790, 176], [1004, 65], [1029, 53]], "atoms_Å": "Sc 0.000 0.000 0.000; C -1.691 0.811 1.496; C -2.271 -0.244 0.739; C -1.635 -1.451 1.122; C -0.672 -1.145 2.106; C -0.701 0.245 2.338; H -1.988 1.849 1.474; H -3.087 -0.151 0.038; H -1.858 -2.436 0.740; H -0.018 -1.855 2.593; H -0.088 0.781 3.047; C 0.988 1.532 -1.558; C 2.082 0.999 -0.831; C 2.183 -0.373 -1.136; C 1.160 -0.701 -2.049; C 0.415 0.475 -2.316; H 0.682 2.568 -1.576; H 2.735 1.550 -0.170; H 2.915 -1.058 -0.733; H 0.986 -1.676 -2.480; H -0.405 0.562 -3.012"}}, {"species": "SiH3", "name": "silyl radical", "formula": "H3Si", "smiles": "[SiH3]", "spin": "doublet", "⟨S²⟩_in_ωB97M-V": 0.751}], "run_times": ["search over shapes, conformers and spins, with the learned potential OrbMol-v2, 3 runs (4 to 25 atoms): 11 to 230 s each on 4 vCPUs (AMD EPYC).", "PBE0-D3(BJ) relaxations and vibrations, in the DFT code (25 atoms): 344 s on 16 vCPUs (AMD EPYC).", "single points in four functionals, with PBE0's charges and bond orders, in the DFT code (25 atoms): 359 s on 16 vCPUs (AMD EPYC).", "PBE0-D3(BJ) relaxations and vibrations, in the DFT code (21 atoms): 555 s on 8 vCPUs (AMD EPYC).", "single points in four functionals, with PBE0's charges and bond orders, in the DFT code (21 atoms): 391 s on 8 vCPUs (AMD EPYC).", "PBE0-D3(BJ) relaxations and vibrations, in the DFT code (4 atoms): 9 s on 4 vCPUs (AMD EPYC).", "single points in four functionals, with PBE0's charges and bond orders, in the DFT code (4 atoms): 11 s on 4 vCPUs (AMD EPYC).", "CCSD(T) in a triple-zeta basis, and MP2 in a quadruple-zeta one, in the DFT code, 2 runs (21 to 25 atoms): 35 to 139 s each on one H200.", "CCSD(T) in a triple-zeta basis, and MP2 in a quadruple-zeta one, in the DFT code (4 atoms): 4 s on 4 vCPUs (AMD EPYC).", "PBE0-D3(BJ) single points of the two unrelaxed fragments, in the DFT code (21 atoms): 27 s on 8 vCPUs (AMD EPYC)."]}